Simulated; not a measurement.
{"formula": "Na3Mn4F12", "space_group": "Im-3", "property": "band gap", "method": {"name": "HSE06, without phonons or spin–orbit coupling", "program": "dft", "known_error": "In our tests HSE06 and r²SCAN disagreed on which magnets are half-metals, as on Co₂MnSi and Co₂FeSi, and we have no test of one spin's gap against measurement."}, "notes": ["HSE06 exaggerates a metal's splitting of the spins, and can make a half-metal of one that really has no such gap, or no moments.", "The calculation keeps the crystal's symmetry, so it could miss a gap that needs orbitals or charges to order, or atoms to pair.", "The remaining notes are on the crystal's structure and ground state.", "r²SCAN+U can choose the wrong magnetic order, or give one to a crystal that really has none."], "caution": "The crystal's structure or ground state is in some doubt; see the notes after the results.", "structure": {"cell": {"a": 7.953}, "sites": [["Na", "6b", 0, 0.5, 0.5], ["Mn", "8c", 0.25, 0.25, 0.25], ["F", "24g", 0, 0.2078, 0.303]], "relaxed_in": "r²SCAN+U (U = 1.7 eV on Mn)", "starting_structure": "a calculated one from the Alexandria database"}, "values": {"band_gap_eV": 0.0, "gap_of_one_spin_eV": 9.09, "sizes_of_the_largest_moments_within_atomic_spheres_μB": {"Mn": 4.08}}, "ground_state": {"method": "r²SCAN+U", "program": "dft", "energy_above_hull_meV_per_atom": 15, "band_gap_eV": 0.0, "magnetic_order": "ferromagnetic"}, "notes_on_the_results": {"notes": ["It is a half-metal in HSE06: the minority spin has a gap of 9.09 eV, with the Fermi level about 4.4 eV above the gap's lower edge.", "In r²SCAN+U it is a half-metal too.", "The remaining notes are on the crystal's structure and ground state.", "The crystal comes out as a metal with its U, which suits insulators: a U favours moments, and an order of charges or orbitals that would open a gap can be missed."]}, "run_times": {"this_property": ["HSE06 single point with band energies, 2 runs (19 atoms, 4×4×4 k-mesh, bands at 4 k-points, spin-polarised): 91 to 94 s each on 16 vCPUs (Intel Xeon).", "PBEsol+U single point, 2 runs (19 atoms, 3×3×3 k-mesh, spin-polarised): 7 s each on 4 vCPUs (Intel Xeon).", "PBEsol+U search for the lowest filling of the orbitals (19 atoms, 3×3×3 k-mesh, spin-polarised, light settings): 8 s on 4 vCPUs (Intel Xeon).", "Together these used 51 vCPU-minutes."]}}